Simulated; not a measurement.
{"formula": "TmMo6S8", "space_group": "R-3", "property": "relaxed structure and formation energy", "method": {"name": "r²SCAN", "program": "our DFT code", "known_error": "On compounds of trivalent lanthanides with 4f in the core in our tests, it missed measured volumes by 1.5% and five formation enthalpies by 0.1 eV per atom on average."}, "notes": ["A learned potential took the relaxation's first steps, and DFT finished it. No distortion of lower symmetry was looked for, except any that an order of spins or orbitals brings, so the crystal may be unstable against one.", "The hull is built from a list of measured and predicted phases of these elements, in the same method. Most of those were relaxed by a learned potential and then loosely by DFT, which in a few left the potential's cell as it was.", "The states at the Fermi level are averaged over about 0.1 eV.", "A label such as S1 counts that element's sites, in the structure's order.", "Our list of phases has no other structure of this formula, so none was compared.", "Tm is calculated as trivalent, with its 4f electrons held in the core, so their moment and levels are left out. Its PAW file is pslibrary's, regenerated with an added f projector that was set by agreement with VASP."], "values": {"formation_energy_eV_per_atom": -1.049, "energy_above_hull_meV_per_atom": 0, "band_gap_eV": 0.0, "states_at_fermi_level_per_eV_per_atom": 0.37, "unenhanced_sommerfeld_coefficient_mJ_per_K2_per_mol_of_atoms": 0.86, "density_g_per_cm3": 6.16, "volume_Å3_per_atom": 18.0, "magnetic_order_without_4f_moments": "none", "dimensions_of_bonding": 3, "is_polar": false, "nearest_neighbours_Å": {"Mo–S": 2.41, "Tm–S": 2.66}, "neighbours": {"Tm": "8 S (2 at 2.66 and 6 at 2.97 Å) [TmS₈ cube]", "Mo": "5 S at 2.41 to 2.59 Å and 5 Mo (2 at 2.65, 2 at 2.69 and 1 at 3.19 Å)", "S1": "3 Mo at 2.41 Å and 1 Tm at 2.66 Å", "S2": "4 Mo at 2.44 to 2.59 Å and 1 Tm at 2.97 Å"}, "lowest_mixture_of_other_formulas": [{"formula": "MoS2", "space_group": "P6_3/mmc", "share_of_atoms": 0.65, "formation_energy_eV_per_atom": -0.977, "structure_is_from": "the Materials Project"}, {"formula": "Mo", "share_of_atoms": 0.183}, {"formula": "Tm2S3", "space_group": "Ia-3", "share_of_atoms": 0.167, "formation_energy_eV_per_atom": -2.397, "structure_is_from": "the Materials Project"}], "energy_above_that_mixture_meV_per_atom": -15}, "measured": ["Measured: band gap 0 eV (Chevrel phase, a metal, no gap)."], "structure": {"cell": {"a": 9.117, "c": 11.252}, "sites": [["Tm", "3a", 0, 0, 0], ["Mo", "18f", 0.0185, 0.176, 0.4018], ["S", "6c", 0, 0, 0.2363], ["S", "18f", 0.0034, 0.6213, 0.7486]], "relaxed_in": "r²SCAN", "before_relaxation": {"source": "a calculated one from the Materials Project", "space_group": "R-3", "cell": {"a": 9.143, "c": 11.304}, "sites": [["Tm", "3a", 0, 0, 0], ["Mo", "18f", 0.0193, 0.1782, 0.4005], ["S", "6c", 0, 0, 0.236], ["S", "18f", 0.0039, 0.621, 0.7492]]}}, "notes_on_the_results": {"notes": ["The formation energy is relative to hcp Tm (with weak ferromagnetic 5d moments in r²SCAN; another order or stacking of that metal may lie slightly lower), bcc Mo and orthorhombic S₈.", "The relaxed crystal is itself among the listed phases, one from the Materials Project, and the Materials Project or the COD lists a sample in its space group.", "Formation energies here have false steps from one lanthanide to the next. The energy above the hull mostly cancels these steps. These calculations overstate the lanthanides' contraction. In our r²SCAN tests against measured cells, insulators' volumes were typically 2% too large with Pr or Nd and 1 to 2% too small with Dy to Tm, against 0.5% too large with Y, La or Lu.", "No lower state came from starting with parallel spins.", "Its Fermi level lies about 0.2 eV below a gap of about 1.1 eV, with 1 hole between them for every 15 atoms."]}, "run_times": {"relaxation_and_ground_state": ["Our DFT code, r²SCAN single point, 2 runs (15 atoms): 7 s (128 k-points, light settings) and 22 s (32 k-points, spin-polarised) on 4 vCPUs (AMD EPYC).", "Our DFT code, r²SCAN single point, 3 runs (15 atoms): from 7 s (432 k-points) to 20 s (128 k-points, spin-polarised, light settings) on 16 vCPUs (AMD EPYC), summing to 42 s.", "Our DFT code, r²SCAN relaxation (15 atoms, 128 k-points, 9 steps): 49 s on 16 vCPUs (Intel Xeon).", "Our DFT code, r²SCAN single point with band energies (15 atoms, 196 k-points, bands at 148 k-points): 11 s on 16 vCPUs (AMD EPYC).", "Together these used 29 vCPU-minutes."]}}